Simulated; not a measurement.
{"formula": "LaAl3", "space_group": "P6_3/mmc", "property": "relaxed structure and ground state", "method": {"name": "rVV10", "program": "VASP 6.6.1", "in_general": "The crystal is relaxed with density functional theory in VASP, a plane-wave PAW code, using rVV10, a nonlocal van der Waals functional, with spin. DFT starts from a learned potential's guess (PET-MAD or PET-OMat) where that lies near the starting structure, and from the starting structure too where the guess goes far. A few collinear magnetic orders are tried wherever a moment survives, and the relaxation keeps the starting symmetry unless such an order lowers it. All this is at 0 K, for perfectly ordered crystals, without zero-point energy, spin–orbit coupling or a Hubbard U. VASP gives the energies, forces and stresses, and our own optimiser moves the atoms and the cell, with the stress corrected for the finite cutoff."}, "values": {"volume_Å3_per_atom": 22.51, "density_g_per_cm3": 4.05, "formation_energy_eV_per_atom": -0.443, "band_gap_eV": 0.0, "magnetic_order": "none"}, "structure": {"cell": {"a": 6.725, "c": 4.598}, "sites": [["La", "2c", "1/3", "2/3", 0.25], ["Al", "6h", 0.8626, 0.7252, 0.25]], "relaxed_in": "rVV10", "starting_structure": "a calculated one from the Materials Project", "before_relaxation": {"space_group": "P6_3/mmc", "cell": {"a": 6.695, "c": 4.622}, "sites": [["La", "2c", "1/3", "2/3", 0.25], ["Al", "6h", 0.8645, 0.729, 0.25]]}}, "notes_on_the_results": {"notes": ["Relaxed LaAl₃: space group P6_3/mmc, 8 atoms in the primitive cell, 22.51 Å³ per atom, 4.05 g/cm³", "Neighbours: La has 12 Al (6 at 3.24 and 6 at 3.38 Å) [distorted anticuboctahedron]. Al has 6 Al (2 at 2.77 and 4 at 2.80 Å) and 4 La (2 at 3.24 and 2 at 3.38 Å).", "Formation energy: −0.443 eV per atom, from double hcp La (space group P6_3/mmc) and fcc Al (space group Fm-3m).", "Magnetism: no moments survive from a start with parallel spins.", "Band gap (rVV10): none, so it is a metal. The density of states at the Fermi level, averaged over about 0.1 eV, is 0.39 per eV per atom."]}, "run_times": {"this_calculation": ["VASP, rVV10 single point, 2 runs (8 atoms): 26 s (36 k-points, spin-polarised, light settings) and 35 s (324 k-points) on 16 vCPUs (AMD EPYC).", "The learned potential PET-OMat, finite-difference Hessian to precondition DFT's relaxation, 2 runs (8 atoms): 8 to 9 s each on 4 vCPUs (AMD EPYC).", "VASP, rVV10 relaxation, 2 runs (8 atoms, 5 steps): 4.0 min (175 k-points) and 6.0 min (324 k-points) on 16 vCPUs (AMD EPYC).", "VASP, rVV10 single point with band energies (8 atoms, 324 k-points, bands at 78 k-points): 85 s on 16 vCPUs (Intel Xeon).", "Together these used 3.3 vCPU-hours."]}}